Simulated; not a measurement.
{"formula": "Pt2HfGa", "space_group": "P6_3/mmc", "property": "Bader charges", "method": {"name": "r²SCAN, with Bader's analysis of the density", "program": "our DFT code", "known_error": "In our tests on over 100 crystals, our DFT code's and VASP's mean charges of an element differed by 0.01 e in the median, and by about 0.3 e at most, in perchlorates, where our DFT code's match a calculation with all the electrons."}, "notes": ["A Bader charge is not an oxidation state: in a salt it's usually smaller, and in an alloy it also counts how the atoms share the space.", "Our own script averages the atoms' charges, and gives any maximum of the density on a bond between two like atoms of a non-metal or metalloid to those atoms.", "Electrons between the atoms, as in an electride, count as an atom's unless the density has a maximum there.", "The values leave out spin–orbit coupling."], "values": {"mean_charges_e": {"Pt": -1.3, "Hf": 1.97, "Ga": 0.63}, "mean_basin_volumes_Å3": {"Pt": 21.2, "Hf": 13.0, "Ga": 12.6}}, "structure": {"cell": {"a": 4.273, "c": 8.605}, "sites": [["Pt", "4f", "1/3", "2/3", 0.5884], ["Hf", "2c", "1/3", "2/3", 0.25], ["Ga", "2a", 0, 0, 0]], "relaxed_in": "r²SCAN", "starting_structure": "a calculated one from the Alexandria database"}, "ground_state": {"method": "r²SCAN", "program": "our DFT code", "energy_above_hull_meV_per_atom": 0, "magnetic_order": "none"}, "run_times": {"this_property": ["Our DFT code, r²SCAN single point with Bader charges (8 atoms, 864 k-points): 24 s on 4 vCPUs (AMD EPYC)."]}}